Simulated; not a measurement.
{"formula": "Ti2Co2Sn", "space_group": "R-3m", "property": "relaxed structure and formation energy", "method": {"name": "r²SCAN", "program": "dft", "known_error": "On magnetic metals in our tests, it missed measured formation enthalpies by 0.08 eV per atom and volumes by 2% on average. Its competing phases and elements may have used any of our builds. Put on one zero, their energies agreed within 0.13 meV per atom in nine of ten, but about one magnetic run in fifty ended in another state."}, "notes": ["A learned potential took the relaxation's first steps, and DFT finished it. No distortion of lower symmetry was looked for, except any that an order of spins or orbitals brings, so the crystal may be unstable against one.", "The values with spin–orbit coupling rest on a further run, with no atom moved and the spins started along c. All the others leave it out.", "The hull is built from a list of measured and predicted phases of these elements, in the same method. Most of those were relaxed by a learned potential and then loosely by DFT, which in a few left the potential's cell as it was.", "In our tests the cohesive energies of 22 transition metals missed by 0.4 eV per atom on average, and a compound carries its elements' errors in proportion.", "The states at the Fermi level are averaged over about 0.1 eV.", "The formation energy is relative to ω-Ti (lower in r²SCAN than its usual form), ferromagnetic fcc Co (lower in r²SCAN than its usual form) and grey Sn.", "r²SCAN puts the magnetic metals Cr, Fe and Co too low in energy beside many of their compounds, so one that has been made can seem unstable, most of all where that element is among its competing phases. In our tests, the formation energies of CoSb, Co₂P, Zr₂Co, HfCo₂, FeGe, FeSi and Cr₃Si lay about 0.1 to 0.2 eV per atom above measured ones, but those of Pt's alloys with Cr or Fe (CrPt₃, FePt, FePt₃ and Fe₃Pt) lay about as far below. r²SCAN puts grey tin, the reference for Sn, about 0.1 eV per atom too far below white tin, the metal (against the real difference in Mehl et al., arXiv:2010.07168). So a metal's formation energy can be about 0.1 eV too high for each Sn atom, as our fit to measured intermetallics also finds, with a wide scatter. That changes its energy above the hull only where elemental Sn is a competing phase.", "r²SCAN can give a metal moments that are too large, or that the real one lacks, and can choose the wrong order."], "values": {"formation_energy_eV_per_atom": -0.304, "energy_above_hull_meV_per_atom": 91, "cohesive_energy_eV_per_atom": 4.72, "band_gap_eV": 0.0, "states_at_fermi_level_per_eV_per_atom": 0.61, "unenhanced_sommerfeld_coefficient_mJ_per_K2_per_mol_of_atoms": 1.44, "density_g_per_cm3": 7.6, "volume_Å3_per_atom": 14.52, "magnetic_order": "ferrimagnetic", "kind_of_order_is_decided_in_this_method": true, "net_moment_μB_per_formula_unit": 1.14, "formation_energy_with_spin_orbit_eV_per_atom": -0.304, "band_gap_with_spin_orbit_eV": 0.0, "states_at_fermi_level_with_spin_orbit_per_eV_per_atom": 0.61, "dimensions_of_bonding": 3, "is_polar": false, "nearest_neighbours_Å": {"Co–Co": 2.53, "Ti–Co": 2.56, "Co–Sn": 2.68}, "neighbours": {"Ti": "7 Co (3 at 2.56, 1 at 2.65 and 3 at 3.12 Å), 3 Ti at 2.78 Å and 4 Sn (1 at 2.90 and 3 at 2.98 Å)", "Co": "1 Co at 2.53 Å, 7 Ti (3 at 2.56, 1 at 2.65 and 3 at 3.12 Å) and 3 Sn at 2.68 Å", "Sn": "6 Co at 2.68 Å and 8 Ti (2 at 2.90 and 6 at 2.98 Å)"}, "lowest_mixture_of_other_formulas": [{"formula": "Ti2Co3Sn", "space_group": "P-3m1", "share_of_atoms": 0.654, "formation_energy_eV_per_atom": -0.391, "structure_is_from": "Alexandria"}, {"formula": "Ti6Sn5", "space_group": "P6_3/mmc", "share_of_atoms": 0.2, "formation_energy_eV_per_atom": -0.397, "structure_is_from": "the Materials Project"}, {"formula": "TiCo", "space_group": "Pm-3m", "share_of_atoms": 0.145, "formation_energy_eV_per_atom": -0.408, "structure_is_from": "the Materials Project"}], "energy_above_that_mixture_meV_per_atom": 91}, "structure": {"cell": {"a": 4.293, "c": 13.65}, "sites": [["Ti", "6c", 0, 0, 0.2127], ["Co", "6c", 0, 0, 0.4072], ["Sn", "3a", 0, 0, 0]], "relaxed_in": "r²SCAN", "before_relaxation": {"source": "a calculated one from the Alexandria database", "space_group": "R-3m", "cell": {"a": 4.206, "c": 14.063}, "sites": [["Ti", "6c", 0, 0, 0.2109], ["Co", "6c", 0, 0, 0.4095], ["Sn", "3a", 0, 0, 0]]}}, "notes_on_the_results": {"notes": ["Another structure of this formula, one from Alexandria in space group P4/mbm, lies 5 meV per atom below the crystal, which counts as a tie, and its volume is about 2% larger."]}, "run_times": {"relaxation_and_ground_state": ["The learned potential PET-OMat, first guess at the structure, which DFT may not use (5 atoms): 10 s on 4 vCPUs (AMD EPYC).", "r²SCAN single point (5 atoms, 196 k-points, spin-polarised): 17 s on 4 vCPUs (AMD EPYC).", "r²SCAN relaxation, 3 runs (spin-polarised, 6 steps): from 9 s to 14 s (both of those: 5 atoms, 675 k-points) on 16 vCPUs (AMD EPYC), summing to 35 s.", "r²SCAN single point, 14 runs: from 6 s (5 atoms, 675 k-points, light settings) to 19 s (5 atoms, 1,600 k-points, spin-polarised) on 4 vCPUs (AMD EPYC), summing to 2.9 min.", "r²SCAN single point, 9 runs (10 atoms, spin-polarised): from 9 s (350 k-points, light settings) to 16 s (392 k-points, light settings) on 16 vCPUs (AMD EPYC), summing to 98 s.", "r²SCAN single point with band energies (5 atoms, 1,600 k-points, bands at 292 k-points, spin-polarised): 12 s on 16 vCPUs (AMD EPYC).", "r²SCAN single point with density of states (5 atoms, 245 k-points, 1,960-point k-mesh for the density of states, spin-polarised): 12 s on 4 vCPUs (AMD EPYC).", "r²SCAN+SOC single point with density of states (5 atoms, 245 k-points, 1,960-point k-mesh for the density of states): 13 s on 16 vCPUs (AMD EPYC).", "Together these used 56 vCPU-minutes."]}}